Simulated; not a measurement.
{"step": "AlI3* → AlI2* + I*", "covered_by": "Cl*, 10 in the cell, or 8.6 a nm²", "face": "Al₃Sc(111)", "about": "Part of a network of reactions for the thermal atomic layer deposition of Al3Sc on itself. The slab was cut from the crystal at rev-vdW-DF2's lattice (a = 4.094 Å), and is 7.3 Å thick, with its lowest 50% of atoms held and Al and Sc outermost. In rev-vdW-DF2 it had the lowest surface energy of 9 endings of 5 low-index faces that aren't polar, each in its smallest cell, at chemical potentials midway between those of the film's equilibria with its two neighbouring solids. In rev-vdW-DF2's tests of this slab with Cl, CO and an adatom, a finer k-mesh than the energies' moved an energy of adsorption by up to 0.03 eV (2.3%), a wider cell (where the site was the same) by 0.04 eV (2.8%), and more held layers by 0.11 eV (7.6%), where the percentages are of those energies' mean size.", "method": "Plane-wave PAW DFT in our DFT code. rev-vdW-DF2 made the structures and vibrations, from starts that learned potentials proposed, and r²SCAN+rVV10, optB88-vdW and RPBE are single points on those structures. optB88-vdW is close kin to rev-vdW-DF2, so their agreement shows little. RPBE has no dispersion, so it binds large fragments too weakly, to the slab and to each other. A star marks what is adsorbed. Energies are electronic, with no zero-point energy unless they say so. PET-MAD ran with D3 dispersion. The slab is Al48Sc16, with its lowest 32 atoms held, in a cell of 1.16 nm² by 25 Å, with a dipole correction. Its k-mesh is 2×2 shifted for structures and 3×3 shifted for energies, which are extrapolated from a Gaussian smearing of 0.2 eV. Each energy had a search for lower electronic states. rev-vdW-DF2's also tested for a magnet, and the other methods have spin only where it found one. In a bond or a structure the slab's atoms are marked (s) and the layer's (l), and z is from the slab's highest atom under the layer alone. Atoms count as bonded within 1.22 times the sum of their covalent radii plus 0.1 Å, and hollows of different stacking aren't told apart. Wavenumbers are with the slab held still, so by the reduced mass the stretch of a bond to one of its atoms is too low, by up to about half where that atom is much the lighter. The layer is held still too, so the stretch of a heavy atom's bond to one of its light atoms can be several times too low. The layer's copies are spectators, and whatever the equation names is added to them. Every structure has that same count, which stay whole on the slab but are arranged anew, and its energy is taken against the layer alone, as its own search arranged it, which needn't be the lowest way. What is added can squeeze the spectators into the rest of a small cell, which can cost more than on a wide face at this coverage. Only a metal atom that is added, bare or in a complex, may bond to spectators, and not if one of its ligands is their like. Any other bond to one counts as another species, and so as another step. Whether such a layer would form, or last at a process's temperature, isn't tested here. Each reactant and product is at its lowest found, in a cell of its own with the whole layer. But AlI3* was sought by landing the free molecule, so a lower form may lie behind a barrier. A path may pass through such a form, and the values still count from the given one.", "the_layer_alone_in_rev-vdW-DF2": {"copies_by_their_bonds": {"Cl to 1 Al and 1 Sc": 10}}, "search": "The learned potential PET-MAD began 18 scans and 40 guesses with the bonds half made, tried tops in 80 further arrangements of the spectators, and refined the lowest. DFT tried 2 of its lowest paths, and a lower one may exist. Moves between sites, of the spectators too, are taken to be faster than the step.", "known_errors": ["Against 15 barriers of small molecules on Ru, Rh, Ir and NiAl, derived from measurements (three are those of functionals that match molecular beams, one of them RPBE), the mean absolute error was 0.41 eV (46% of the mean size) in rev-vdW-DF2, 0.50 (55%) in r²SCAN+rVV10, 0.35 (39%) in optB88-vdW and 0.16 (18%) in RPBE. On average rev-vdW-DF2 put the 7 from the gas 0.56 eV (77%) too low, the 5 splittings on the surface 0.29 eV (31%) too low and the 3 recombinations 0.28 eV (22%) too high. In rev-vdW-DF2, 29 differences between them of over 0.2 eV (0.87 on average) were 58% off, and 86% had the right sign. So rev-vdW-DF2 missed our pass mark (0.2 eV and 25%, with differences under 50% off and 85% right in sign). RPBE met it. Trends between faces are barely tested. No measured case had a halogen, a precursor or a large ligand, or was on Mo or a silicide.", "In all 26 whole reactions that were checked against tabulated enthalpies (of metal halides, carbonyls and RuO₄), all four methods put the way from the gaseous precursor to the film too far uphill, by a mean 1.6 to 1.9 eV a molecule (47% to 57% of the mean size). Their spread doesn't show this error, and how it's shared among the steps is unknown.", "That check is of clean faces. Among spectators only two values were checked, water's binding among O on Ru and CO's barrier to burning among O on Rh (with 0.44 of a layer, against the measured 0.5), and the mean absolute error was 0.18 eV (20% of the mean size) in rev-vdW-DF2, 0.33 (37%) in r²SCAN+rVV10, 0.18 (21%) in optB88-vdW and 0.27 (30%) in RPBE. These are too few for a pass.", "A lower arrangement may exist. A fragment that is no step's reactant has seldom had such a start.", "Of 161 random states and tops on covered faces, a search twice as long from another seed found one lower by over 0.1 eV for 29 (18%), by 1.12 eV at most, and only a higher one for 25. It found one for 1 of the 2 that had none.", "In 14 random cases with no spin in the narrower cells, VASP's r²SCAN+rVV10 gave the saddles' heights over their two ends within 0.008 eV of this program's on average (1.0% of their mean size), and 0.04 eV at worst."], "outcome": "The top is a saddle that was converged on DFT's forces, with a negative curvature along its mode. DFT relaxations from its two sides gave the structures before and after it. Those could stop at 0.05 eV/Å, so either may be a shelf and no true minimum.", "top_above_the_reactants_eV": {"covered": {"r²SCAN+rVV10": 1.07, "optB88-vdW": 1.03, "RPBE": 1.45}, "clean": {"r²SCAN+rVV10": 0.18, "optB88-vdW": 0.2, "RPBE": 0.14}}, "top_above_the_free_molecule_eV": {"covered": {"r²SCAN+rVV10": 0.23, "optB88-vdW": 0.16, "RPBE": 2.09, "signs": "agree"}, "clean": {"rev-vdW-DF2": -2.34, "r²SCAN+rVV10": -2.35, "optB88-vdW": -2.35, "RPBE": -1.13}}, "rise_of_the_top_from_the_clean_face_eV": {"r²SCAN+rVV10": 2.58, "optB88-vdW": 2.5, "RPBE": 3.23, "signs": "agree"}, "rates": {"about": "By transition-state theory, at kT/h over the highest in free energy of the top and the two sides, with no tunnelling, diffusion or count of equivalent paths. Where two fragments meet, a constant is per site, and is to be multiplied by both coverages. The adsorbate's atoms vibrate harmonically on a rigid slab, with imaginary modes and those under 50 cm⁻¹ raised to that, which understates the entropy of what is loosely bound. They leave out the layer's own vibrations and the entropy of its arrangements. The products apart have no energy here, so no rise to them is counted.", "°C": [200, 300, 400], "forward": {"rev-vdW-DF2_zero_point_change_to_the_top_eV": -0.02, "rev-vdW-DF2_prefactor_over_the_top_at_300_°C_per_s": "1.4e+12", "log10_rate_constant_per_s": {"rev-vdW-DF2": [2.5, 4.2, 5.4], "r²SCAN+rVV10": [0.9, 2.9, 4.3], "optB88-vdW": [1.3, 3.2, 4.5], "RPBE": [-3.1, -0.4, 1.4], "range": [5.6, 4.6, 4.0], "range_without_RPBE": [1.6, 1.3, 1.1]}}, "from_the_gas": {"about": "Of an ideal gas that is trapped at every collision, and then either leaves or takes this step, on 15 sites a nm². It assumes a free way to where the path begins, which may be a ready hole in the layer, so the real chance may be orders of magnitude lower.", "collisions_per_site_and_s_at_10_Pa": [4000.0, 3600.0, 3400.0], "log10_chance_per_collision_if_the_way_in_is_free": {"rev-vdW-DF2": [-7.7, -7.2, -6.8], "r²SCAN+rVV10": [-8.2, -7.6, -7.1], "optB88-vdW": [-7.4, -6.9, -6.5], "RPBE": [-28.0, -23.9, -21.0], "range": [20.6, 17.0, 14.5], "range_without_RPBE": [0.8, 0.7, 0.6]}}}, "in_rev-vdW-DF2": {"apart": {"AlI3*": "it lies clear of the slab; Al to a spectator's Cl"}, "along_the_path": {"before": {"eV_against_the_top_on_the_structures_mesh": -0.22, "parting_Al1–I2_Å": 2.78, "bonded": "Al to 1 Al; I to 1 Al and 1 Sc"}, "top": {"eV_against_the_top_on_the_structures_mesh": 0.0, "parting_Al1–I2_Å": 3.68, "bonded": "Al to 1 Al; I to 1 Al and 1 Sc; Al to a spectator's Cl"}, "after": {"eV_against_the_top_on_the_structures_mesh": -0.02, "parting_Al1–I2_Å": 3.87, "bonded": "Al to 1 Al; I to 1 Al and 1 Sc; Al to a spectator's Cl"}}, "at_the_top": {"bonds_to_the_slab_Å": {"Al1–Al(s)": [2.92], "I2–Al(s)": [2.69], "I2–Sc(s)": [3.07]}, "own_bonds_Å": {"Al1–I3": 2.56, "Al1–I4": 2.57}, "bader_charge_e": -0.35, "bader_charges_e": {"Al1": 1.41, "I2": -0.55, "I3": -0.61, "I4": -0.61}, "work_function_eV": {"the_layer_alone": 5.17, "with_it": 5.62}, "wavenumbers_cm-1": "27 30 32 60 64 71 83 91 98 111 290 300", "to_the_nearest_spectators_Å": ["Al1–Cl(l) 2.71", "Al1–Cl(l) 3.19", "I3–Cl(l) 3.35"], "structure_Å": "Al1 0.00 0.00 2.77; I2 0.25 -3.65 2.34; I3 1.96 -0.18 4.41; I4 -1.86 -0.23 4.53; Al(s) -0.54 -0.44 -0.07; Sc(s) -0.72 -5.40 0.01; Al(s) 0.67 -2.90 -0.21; Cl(l) 0.24 2.60 2.03; Cl(l) -2.70 1.27 1.65; Cl(l) 3.19 1.19 1.61"}}, "notes": ["AlI3* is bound differently on the clean face (Al to 2 Al and 1 Sc; I to 1 Sc (×3)), so the two faces' values are of unlike states.", "The two faces' tops are bound in unlike ways, so their difference includes a change of path.", "In RPBE the reactant lies above the free molecule at this structure, so barriers and rates from that state mean little there."], "doubts": ["The barrier to getting through the layer from the gas has no estimate here, and may be what limits this step.", "Some of these results are doubtful; see the notes after them."], "notes_on_the_results": {"doubts": ["On a rigid slab the saddle has no imaginary mode, so its lowest one is left out of the rates."]}, "run_times": ["a search for a fragment's layers with the learned potential PET-MAD (80 atoms): 886 s on 16 vCPUs (AMD EPYC).", "anneals by molecular dynamics, and relaxations with a learned potential, and not DFT (74 atoms): 28 s on one shared H100.", "relaxations with a learned potential, and not DFT (74 atoms): 1 s on one shared H100.", "rev-vdW-DF2 relaxation of a slab in our DFT code, 5 runs (74 atoms): 23 to 51 s each on 16 vCPUs (AMD EPYC).", "rev-vdW-DF2 single point on a slab in our DFT code, with a search for lower electronic states, 4 runs (74 to 78 atoms): 25 to 234 s each on 16 vCPUs (AMD EPYC, Intel Xeon).", "a search for a fragment's poses with the learned potential PET-MAD (68 atoms): 763 s on 16 vCPUs (AMD EPYC).", "a search for a step's saddles with the learned potential PET-MAD, 2 runs (68 to 78 atoms): 686 to 2,019 s each on 16 vCPUs (AMD EPYC, Intel Xeon).", "a search for a fragment's poses among spectators with the learned potential PET-MAD (78 atoms): 346 s on 16 vCPUs (Intel Xeon).", "rev-vdW-DF2 search for a saddle and its ends in our DFT code, with the learned potential PET-MAD choosing the steps (78 atoms): 964 s on 16 vCPUs (Intel Xeon).", "r²SCAN+rVV10 single point on a slab in our DFT code, with a search for lower electronic states, 2 runs (74 to 78 atoms): 73 to 120 s each on 16 vCPUs (AMD EPYC, Intel Xeon).", "optB88-vdW single point on a slab in our DFT code, with a search for lower electronic states, 2 runs (74 to 78 atoms): 51 to 79 s each on 16 vCPUs (Intel Xeon).", "RPBE single point on a slab in our DFT code, with a search for lower electronic states, 2 runs (74 to 78 atoms): 18 to 35 s each on 16 vCPUs (AMD EPYC, Intel Xeon).", "rev-vdW-DF2 force constants of an adsorbate by finite differences in our DFT code (78 atoms): 415 s on 16 vCPUs (Intel Xeon)."]}